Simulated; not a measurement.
{"formula": "CsInCl3", "space_group": "I4/m", "property": "a calculation that gave no result", "of": "a U for most anions' p and metals' d shells, and the gap", "method": {"name": "ACBN0, starting from the crystal as relaxed in r²SCAN+rVV10", "program": "Octopus 16.4", "in_general": "ACBN0 gives most anions' p shells and most metals' filled or filling d shells a U, from their Hartree–Fock energy, self-consistently in PBEsol without spin–orbit coupling. Its orbitals aren't orthogonalised, which can change gaps by 1 eV. A magnet starts from its ground state's order, and its orbitals' states aren't searched. On 67 crystals, four magnetic, our tests missed measured gaps by 0.5 eV on average, and by up to 2.4. Our own scripts read the gaps from them."}, "notes": ["Its times may leave out other runs that it had begun."], "structure": {"cell": {"a": 16.86, "c": 10.983}, "sites": [["Cs", "4d", 0, 0.5, 0.25], ["Cs", "16i", 0.1095, 0.2113, 0.2206], ["In", "2a", 0, 0, 0], ["In", "2b", 0, 0, 0.5], ["In", "8h", 0.0915, 0.6927, 0], ["In", "8h", 0.2451, 0.4165, 0], ["Cl", "4e", 0, 0, 0.2704], ["Cl", "8h", 0.048, 0.8358, 0], ["Cl", "8h", 0.0513, 0.3523, 0], ["Cl", "8h", 0.1368, 0.5521, 0], ["Cl", "8h", 0.2349, 0.7394, 0], ["Cl", "8h", 0.3631, 0.5619, 0], ["Cl", "16i", 0.0929, 0.698, 0.2328]], "relaxed_in": "r²SCAN+rVV10", "starting_structure": "a calculated one from the Open Quantum Materials Database"}, "notes_on_the_results": {"notes": ["The calculation was stopped at our limit on time or memory, which doesn't show that ACBN0 fails here."]}, "run_times": {"this_calculation": ["Octopus, PBEsol ACBN0 self-consistent DFT+U ground state, unfinished (50 atoms, 2×2×2 k-mesh, 66×78×78 real-space grid): 5.8 h on 60 vCPUs (Intel Xeon)."]}}